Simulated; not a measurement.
{"formula": "Sc5Sn3", "space_group": "P6_3/mcm", "property": "relaxed structure and ground state", "method": {"name": "PBEsol", "program": "VASP 6.6.1", "in_general": "The crystal is relaxed with density functional theory in VASP, a plane-wave PAW code, using PBEsol, a GGA functional, with spin. DFT starts from a learned potential's guess (PET-MAD or PET-OMat) where that lies near the starting structure, and from the starting structure too where the guess goes far. A few collinear magnetic orders are tried wherever a moment survives, and the relaxation keeps the starting symmetry unless such an order lowers it. All this is at 0 K, for perfectly ordered crystals, without zero-point energy, spin–orbit coupling, a Hubbard U or long-range dispersion forces. VASP gives the energies, forces and stresses, and our own optimiser moves the atoms and the cell, with the stress corrected for the finite cutoff."}, "structure": {"cell": {"a": 8.347, "c": 6.007}, "sites": [["Sc", "4d", "1/3", "2/3", 0], ["Sc", "6g", 0.2364, 0, 0.25], ["Sn", "6g", 0.605, 0, 0.25]], "relaxed_in": "PBEsol", "starting_structure": "a measured one from the Crystallography Open Database", "before_relaxation": {"space_group": "P6_3/mcm", "cell": {"a": 8.35, "c": 6.055}, "sites": [["Sc", "4d", "1/3", "2/3", 0], ["Sc", "6g", 0.2376, 0, 0.25], ["Sn", "6g", 0.6049, 0, 0.25]]}}, "values": {"volume_Å3_per_atom": 22.66, "density_g_per_cm3": 5.32, "formation_energy_eV_per_atom": -0.744, "band_gap_eV": 0.0, "magnetic_order": "none"}, "measured": ["Measured at an unlisted temperature: a = 8.350 Å and c = 6.055 Å (Derkach et al., Zeitschrift für Kristallographie - New Crystal Structures 212, 290, 1997; COD 8104090). The relaxed volume is 0.9% smaller. In the measured cell, the relaxed fractional coordinates put every atom within 0.01 Å of its measured place."], "notes_on_the_results": {"notes": ["Relaxed Sc₅Sn₃: space group P6_3/mcm, 16 atoms in the primitive cell, 22.66 Å³ per atom, 5.32 g/cm³", "Neighbours: Sc1 has 6 Sn at 2.97 Å and 8 Sc (2 at 3.00 and 6 at 3.59 Å). Sc2 has 5 Sn (2 at 2.87, 1 at 3.08 and 2 at 3.28 Å) and 10 Sc (2 at 3.42 and 8 at 3.59 Å). Sn has 9 Sc at 2.87 to 3.28 Å and 2 Sn at 3.48 Å.", "Formation energy: −0.744 eV per atom, from hcp Sc (space group P6_3/mmc) and white Sn (space group I4_1/amd; PBEsol puts this form 30 meV per atom lower than grey Sn).", "Magnetism: no moments. No lower state came from starting with parallel spins.", "Band gap (PBEsol): none, so it is a metal. The density of states at the Fermi level, averaged over about 0.1 eV, is 0.66 per eV per atom."]}, "run_times": {"this_calculation": ["VASP, PBEsol single point, 4 runs (16 atoms): from 60 s (96 k-points, light settings) to 2.7 min (175 k-points) on 32 vCPUs, summing to 6.7 min.", "The learned potential PET-OMat, finite-difference Hessian to precondition DFT's relaxation (16 atoms): 9 s on 4 vCPUs (AMD EPYC).", "VASP, PBEsol relaxation (16 atoms, 80 k-points, 3 steps): 3.1 min on 32 vCPUs (Intel Xeon).", "VASP, PBEsol single point with band energies (16 atoms, 175 k-points, bands at 64 k-points): 7.7 min on 32 vCPUs (AMD EPYC).", "Together these used 9.3 vCPU-hours."]}}